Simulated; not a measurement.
{"formula": "Li3AgO3", "space_group": "P4_2/mnm", "property": "band gap", "method": {"name": "HSE06, without phonons or spin–orbit coupling, but for the values that name the coupling", "program": "dft", "known_error": "In our one test on a compound with trivalent Cu, Ag or Au, the mixed-valent AgO, HSE06's gap was a few tenths of an eV narrower than the measured one, though it often overstates other metals' gaps between d levels."}, "notes": ["If this gap lies between the filled and the empty d levels of Ag, excitations within that shell can absorb light far below it."], "structure": {"cell": {"a": 9.117, "c": 3.527}, "sites": [["Li", "4f", 0.1704, 0.1704, 0], ["Li", "8i", 0.1442, 0.5915, 0], ["Ag", "4f", 0.3835, 0.3835, 0], ["O", "4g", 0.3921, 0.6079, 0], ["O", "8i", 0.1663, 0.3826, 0]], "relaxed_in": "r²SCAN", "starting_structure": "a calculated one from the Open Quantum Materials Database"}, "values": {"band_gap_eV": 2.85, "gap_type": "indirect", "valence_top_at": "Γ", "conduction_bottom_at": "A", "least_direct_gap_eV": 3.02, "least_direct_gap_at": "Γ", "band_gap_with_spin_orbit_eV": 2.86}, "ground_state": {"method": "r²SCAN", "program": "dft", "energy_above_hull_meV_per_atom": 0, "band_gap_eV": 1.66, "magnetic_order": "none"}, "notes_on_the_results": {"notes": ["The gap with spin–orbit coupling is HSE06's, plus the 0.01 eV that the coupling adds to the gap in r²SCAN on this structure.", "In hindsight, the test on AgO probably shows no error of HSE06's."]}, "run_times": {"this_property": ["HSE06 single point with band energies (28 atoms, 32 k-points, bands at 2 k-points): 18 s on 16 vCPUs (AMD EPYC).", "r²SCAN+SOC single point with band energies (28 atoms, 32 k-points, with a search for the band edges over many further k-points): 11 s on 16 vCPUs (AMD EPYC).", "Together these used 7.7 vCPU-minutes.", "Of these, the runs added for a study of the band edges with spin–orbit coupling (methods run: r²SCAN+SOC) used 2.9 vCPU-minutes.", "A calculation may also rest on runs that weren't added for it."]}}